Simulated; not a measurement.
{"formula": "CaYPt2", "space_group": "Pmn2_1", "property": "electric field gradients and quadrupole couplings", "method": {"name": "r²SCAN", "program": "dft", "known_error": "These runs use's own PAW data, which differ from the ground state's."}, "notes": ["The gradients are for atoms at rest. Vzz is the tensor's principal value of largest size. A coupling is the size of eQVzz/h, for the isotope's tabulated quadrupole moment Q (Stone, IAEA, INDC(NDS)-0833, 2021). A site's number counts its element's sites in the structure's order.", "Spin–orbit coupling is left out, which can move the gradients at and beside Pt. In our tests it moved some heavy elements' by next to nothing, and Bi's in Bi₂Se₃ by over half."], "caution": "Some of these results are doubtful; see the notes after them.", "structure": {"cell": {"a": 4.367, "b": 7.297, "c": 5.66}, "sites": [["Ca", "2a", 0, 0.0668, 0], ["Y", "2a", 0, 0.5706, 0.231], ["Pt", "2a", 0, 0.2264, 0.5109], ["Pt", "2a", 0, 0.6946, 0.7153]], "relaxed_in": "r²SCAN", "starting_structure": "a guess, made by putting other elements into another crystal's structure, and relaxing or resizing it with learned potentials"}, "values": {"sites": {"Ca": {"Vzz_1e21_V_per_m2": -1.31, "asymmetry": 0.29, "isotope": "43Ca", "quadrupole_coupling_size_MHz": 1.3, "highest_NQR_line_MHz": 0.275}, "Y": {"Vzz_1e21_V_per_m2": 3.84, "asymmetry": 0.75}, "Pt1": {"Vzz_1e21_V_per_m2": 14.3, "asymmetry": 0.56, "Vzz_axis": "at 89° to its shortest bond (to Pt)"}, "Pt2": {"Vzz_1e21_V_per_m2": 14.4, "asymmetry": 0.54, "Vzz_axis": "at 87° to its shortest bond (to Pt)"}}}, "ground_state": {"method": "r²SCAN", "program": "dft", "energy_above_hull_meV_per_atom": 0, "magnetic_order": "none"}, "notes_on_the_results": {"notes": ["By Löwdin's projections in the DFT code, Pt1's d orbitals hold 9.18 electrons, and dxy + dx²−y² − (dxz + dyz)/2 − dz² is −0.03, with z along the axis of Vzz; Pt2's d orbitals hold 9.15 electrons, and dxy + dx²−y² − (dxz + dyz)/2 − dz² is −0.05, with z along the axis of Vzz. These counts move charge from anions to cations, so they compare only between sites with like neighbours, and to about 0.03 electron. A positive imbalance makes Vzz more positive, but uneven p orbitals, which aren't counted, often outweigh it.", "The gradient at Pt1 and Pt2 is what is left of large parts that cancel.", "At Ca and Y, a coarser mesh of k-points may change the gradient by up to a quarter, or by 0.04 × 10²¹ V/m² where it is small.", "We haven't compared a gradient at Pt1 and Pt2 with measurement, so the known error doesn't cover it.", "The remaining notes are on the crystal's structure and ground state.", "Learned potentials relaxed some other structures of this formula and put them higher, and DFT didn't calculate them, so one may still be lower."]}, "run_times": {"this_property": ["r²SCAN single point with electric field gradients (8 atoms, 2,080 k-points): 64 s on 4 vCPUs (AMD EPYC).", "r²SCAN single point with electric field gradients on a coarser k-mesh as a check (8 atoms, 1,056 k-points): 48 s on 4 vCPUs (Intel Xeon).", "r²SCAN single point (8 atoms, 480 k-points): 44 s on 4 vCPUs (AMD EPYC).", "Together these used 10 vCPU-minutes."]}}